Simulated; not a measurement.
{"formula": "CaLa3N4", "space_group": "Pm-3m", "property": "Bader charges", "method": {"name": "r²SCAN, with Bader's analysis of the density", "program": "our DFT code", "known_error": "In our tests on over 100 crystals, our DFT code's and VASP's mean charges of an element differed by 0.01 e in the median, and by about 0.3 e at most, in perchlorates, where our DFT code's match a calculation with all the electrons."}, "notes": ["Sites are numbered by element in the order of the structure's list, and are given only where an element's atoms differ by 0.05 e or more.", "A Bader charge is not an oxidation state: in a salt it's usually smaller, and in an alloy it also counts how the atoms share the space.", "Our own script averages the atoms' charges, and gives any maximum of the density on a bond between two like atoms of a non-metal or metalloid to those atoms.", "Electrons between the atoms, as in an electride, count as an atom's unless the density has a maximum there."], "caution": "The crystal's structure or ground state is in some doubt; see the notes after the results.", "values": {"mean_charges_e": {"Ca": 1.47, "La": 1.81, "N": -1.73}, "charges_of_unlike_sites_e": {"N1": -1.77, "N2": -1.71}, "mean_basin_volumes_Å3": {"Ca": 12.7, "La": 19.7, "N": 17.4}}, "structure": {"cell": {"a": 5.208}, "sites": [["Ca", "1a", 0, 0, 0], ["La", "3c", 0, 0.5, 0.5], ["N", "1b", 0.5, 0.5, 0.5], ["N", "3d", 0.5, 0, 0]], "relaxed_in": "r²SCAN", "starting_structure": "a calculated one from the Alexandria database"}, "ground_state": {"method": "r²SCAN", "program": "our DFT code", "energy_above_hull_meV_per_atom": 72, "magnetic_order": "ferromagnetic", "kind_of_order_is_decided_in_this_method": false}, "notes_on_the_results": {"notes": ["The remaining notes are on the crystal's structure and ground state.", "The magnetic order is undecided, since the lowest states are too close to rank with confidence. DFT often gives a metal weak moments that the real one lacks, so this one's may not be real."]}, "run_times": {"this_property": ["Our DFT code, r²SCAN single point with Bader charges (8 atoms, 864 k-points, spin-polarised): 30 s on 4 vCPUs (Intel Xeon)."]}}